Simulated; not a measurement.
{"formula": "HgCdSe2", "space_group": "P3m1", "property": "shifts of the vibrations at Γ with pressure", "method": {"name": "harmonic modes at Γ, from force constants by displacements in r²SCAN+rVV10, in cells with 1% less and more volume, with the shape and atoms relaxed", "program": "The DFT code, with our own scripts for the modes and their slopes", "known_error": "In our tests on 14 insulators without moments, half of 62 measured slopes, all under 10 cm⁻¹ per GPa, were met within 0.4, and nine in ten within 1.1."}, "notes": ["A Grüneisen parameter is −d ln ν/d ln V, and a slope is that times the frequency over the bulk modulus, both at zero pressure and 0 K.", "Under 50 cm⁻¹ neither a Grüneisen parameter nor a slope counts as a value, since a small error in the forces can change them much.", "In our tests, two codes' Grüneisen parameters differed by up to 0.15 for lines above 170 cm⁻¹, and mostly by up to 0.4 for those from 90 to 150, and none under 90 was compared. For a line near 90 cm⁻¹ that pressure softens fast, they were −5.9 and −4.4.", "Polar modes are taken at their transverse frequencies.", "In our tests on 20 non-magnetic metals in r²SCAN, 1.5 times the k-points along each axis changed the highest line's Grüneisen parameter by 3% or less in 18, and by 10 and 14% in the other two.", "The k-points can move a metal's low modes far: in our tests a denser mesh raised one by half in one metal, and made a large imaginary one real in another.", "The values leave out spin–orbit coupling."], "caution": "The crystal's structure or ground state is in some doubt; see the notes after the results.", "values": {"highest_mode_slope_cm-1_per_GPa": 5.9, "highest_mode_gruneisen_parameter": 1.7, "least_gruneisen_parameter_of_modes_from_50_cm-1": 1.1, "modes": [{"frequency_cm-1": 22, "symmetry": "E", "allowed_in": "Raman and infrared", "gruneisen_parameter": null, "slope_cm-1_per_GPa": null, "kinetic_energy_and_motion": "Cd 37%, Hg 35%, Se 28%"}, {"frequency_cm-1": 99, "symmetry": "A1", "allowed_in": "Raman and infrared", "gruneisen_parameter": 1.1, "slope_cm-1_per_GPa": 2.0, "kinetic_energy_and_motion": "Hg 51%, Cd 32%, Se 17%"}, {"frequency_cm-1": 135, "symmetry": "E", "allowed_in": "Raman and infrared", "gruneisen_parameter": 2.1, "slope_cm-1_per_GPa": 5.5, "kinetic_energy_and_motion": "Se 76%, Hg 22%; stretches Hg–Se"}, {"frequency_cm-1": 147, "symmetry": "A1", "allowed_in": "Raman and infrared", "gruneisen_parameter": 2.0, "slope_cm-1_per_GPa": 5.5, "kinetic_energy_and_motion": "Se 61%, Cd 35%; stretches Cd–Se and Hg–Se"}, {"frequency_cm-1": 173, "symmetry": "E", "allowed_in": "Raman and infrared", "gruneisen_parameter": 1.88, "slope_cm-1_per_GPa": 6.1, "kinetic_energy_and_motion": "Se 63%, Cd 37%; stretches Cd–Se"}, {"frequency_cm-1": 185, "symmetry": "A1", "allowed_in": "Raman and infrared", "gruneisen_parameter": 1.7, "slope_cm-1_per_GPa": 5.9, "kinetic_energy_and_motion": "Se 89%; stretches Cd–Se and Hg–Se"}], "bulk_modulus_GPa": 53, "percent_change_of_axes_for_1_percent_of_volume": {"a": 0.34, "c": 0.32}}, "structure": {"cell": {"a": 4.332, "c": 7.069}, "sites": [["Hg", "1a", 0, 0, 0], ["Cd", "1b", "1/3", "2/3", 0.4972], ["Se", "1a", 0, 0, 0.3769], ["Se", "1b", "1/3", "2/3", 0.8725]], "relaxed_in": "r²SCAN+rVV10", "starting_structure": "a calculated one from the Open Quantum Materials Database"}, "ground_state": {"method": "r²SCAN+rVV10", "program": "dft", "energy_above_hull_meV_per_atom": 18, "magnetic_order": "none"}, "notes_on_the_results": {"notes": ["A separate calculation of its harmonic spectrum, by frozen waves, found no imaginary mode at its own wavevectors.", "The remaining notes are on the crystal's structure and ground state.", "In r²SCAN+rVV10, a gap as narrow as this crystal's is often half the real one, or less."]}, "run_times": {"this_property": ["r²SCAN+rVV10 relaxation in a fixed cell, 5 runs (4 atoms, 2,250 k-points): from 14 s (1 step) to 24 s (3 steps) on 16 vCPUs (AMD EPYC), summing to 88 s.", "r²SCAN+rVV10 finite-difference Γ-point phonons with their ground state, 3 runs (4 atoms, 2,250 k-points): 96 s to 3.2 min each on 16 vCPUs, summing to 6.9 min.", "Together these used 2.2 vCPU-hours."]}}